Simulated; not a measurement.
{"formula": "Mg4Zn2In5", "space_group": "P2/m", "property": "orbital make-up of the electronic states", "method": {"name": "r²SCAN, with Löwdin's projections of the states", "program": "our DFT code", "known_error": "In our tests on 61 crystals, our DFT code and VASP agreed within 0.05 eV on a centre and 1 point on a share nine times in ten, but another choice of orbitals often changes a share by 10 to 60% of itself, and typically moves a centre by 0.1 eV, or by 0.3 for an early metal's d and 0.7 for a metal's p."}, "notes": ["Our DFT code projects the states on free atoms' orbitals, made orthogonal by Löwdin's method, and our own script averages over energy, so counts and shares are approximate.", "A shell's centre is the mean energy of the middle 80% of its filled states, over all its element's atoms, and its marks are the means around their 10% and 90% points. Its count includes its share of the bonds, so a formally empty shell has one too.", "In our tests against measurement (in arXiv:1505.05245 and arXiv:2007.11150), r²SCAN put the d states of Zn and Cd 1.6 to 3.2 eV too high.", "Energies are from the Fermi level, and states are counted down to −17 eV. A shell may have gaps between its marks, so its centre is a mean and needn't be a level. Weight in a distant band can pull a mark far out, and the centre too.", "Densities of states are of both spins, and are converged to about 5%, except beside narrow peaks and in dips. Those at the Fermi level are averaged over about 0.1 eV, so beside a steep edge they take in its tail.", "The rest of the states lies in shells that aren't named, such as most elements' outer s, or in no orbital, as between the atoms. Most metals' empty p shells aren't projected on, so their neighbours' counts and shares take in part of that weight.", "These states are calculated without spin–orbit coupling, which would split In 5p."], "values": {"filled_shells": {"Zn 3d": {"electrons_per_atom": 10.0, "centre_eV": -7.78, "lower_mark_eV": -8.0, "upper_mark_eV": -7.5}, "In 5s": {"electrons_per_atom": 1.4, "centre_eV": -5.34, "lower_mark_eV": -8.5, "upper_mark_eV": -1.3}, "In 5p": {"electrons_per_atom": 2.6, "centre_eV": -3.14, "lower_mark_eV": -7.1, "upper_mark_eV": -0.6}}, "states_at_the_fermi_level_per_eV_per_atom": 0.35, "mean_states_per_eV_per_atom_in_ranges_from_the_fermi_level": {"−1.5 to 0 eV": 0.36, "−0.3 to 0 eV": 0.36, "0 to 0.3 eV": 0.35, "0 to 1.5 eV": 0.37}, "shares_at_the_fermi_level_percent": {"In 5p": 53, "In 5s": 13, "the rest": 34}, "states_at_the_fermi_level_per_eV_per_atom_of_its_element": {"Zn 3d": 0.007, "In 5s": 0.1, "In 5p": 0.41}}, "structure": {"cell": {"a": 7.75, "b": 3.246, "c": 9.449, "beta": 93.37}, "sites": [["Mg", "2m", 0.2625, 0, 0.5753], ["Mg", "2m", 0.3037, 0, 0.1374], ["Zn", "2n", 0.4279, 0.5, 0.3747], ["In", "1b", 0, 0.5, 0], ["In", "2n", 0.0536, 0.5, 0.3302], ["In", "2n", 0.3507, 0.5, 0.856]], "relaxed_in": "r²SCAN", "starting_structure": "a calculated one from the Alexandria database"}, "ground_state": {"method": "r²SCAN", "program": "our DFT code", "energy_above_hull_meV_per_atom": 33, "magnetic_order": "none"}, "notes_on_the_results": {"notes": ["Within 1.5 eV of the Fermi level the density of states, per eV and atom and averaged over about 0.1 eV, is highest (0.40) at +0.45 eV. Within 1.5 eV of the Fermi level it is lowest (0.34) at −0.60 eV."]}, "run_times": {"this_property": ["Our DFT code, r²SCAN single point with density of states (11 atoms, 220 k-points, 1,260-point k-mesh for the density of states): 40 s on 16 vCPUs (AMD EPYC)."]}}